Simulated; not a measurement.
{"material": "amorphous SiO₂/largely crystalline HfO₂ with an oxide layer of 50% Rb and 50% Zr", "family": "dipole layers between amorphous silica and largely crystalline hafnia", "design": {"dopant": "Rb", "codopant": "Zr", "share": 50}, "added_cations_1e14_per_cm2": {"Rb": 3.63, "Zr": 3.63}, "method": "Learned potentials made this structure. NEP89 quenched the two films, and PET-MAD relaxed them, and then, with every mass set to 25 u, melted the middle of the stack at 5000 K, held it at 3200 K for 4.5 ps, cooled it to 1400 K in 9 ps and then to 100 K, and relaxed it. r²SCAN at 500 eV (PAW, Γ point, dipole correction) then relaxed it for up to 12 steps, towards 0.12 eV/Å. Atoms tagged 0 stayed where the potentials put them, and those tagged 2 moved as one body. The undoped stacks' and crystalline oxides' values were calculated beforehand in the DFT code, with the same PAW files. A threshold shift is the vacuum step of a blank, which is the same stack with a layer of HfO₂, less this stack's.", "check_against_measurements": "This method missed its check: for six elements, differences between mean shifts were 0.32 V off, where 0.25 was allowed and predicting no change gives 0.44. That supports a large change's direction, and not its size. The other quantities are unchecked. No measured shift was compared for Rb. No measured shift was compared for Zr.", "limits": "There is no silicon channel, gate metal or fixed charge, and the layer was put at the interface by hand. The potentials have no explicit long-range electrostatics. PET-MAD's energies favour large dipoles more than r²SCAN's do, so it probably exaggerates differences between layers. The slab's free faces can set its gap. The melt's height is fixed by an assumed volume for each oxide, which the added thickness mostly repeats.", "note": "This is one small glass. Its step scatters from glass to glass by 0.6 to 1.2 V, depending on the layer, so only the mean of many is a prediction. A state's shares are as the DFT code divides it among the atoms, and another division would give other shares.", "zero_of_the_shifts": "The blank only adds HfO₂ to HfO₂, which should shift nothing, yet its vacuum step lies 0.26 ± 0.05 V from that of the stack with no layer, for an unknown cause. So the zero of these shifts is unsure by about that much, and those from the blank were mostly more negative than the measured ones.", "threshold_shift_of_all_cells_V": {"mean": -1.13, "standard_error": 0.084, "cells": 127, "mean_from_the_stack_with_no_layer": -0.869}, "r2SCAN": {"vacuum_step_hafnia_less_silica_eV": -1.536, "slab_gap_eV": 3.519, "highest_filled_state_shares": {"Si": 0.04, "O": 0.94, "Hf": 0.0, "Rb": 0.01, "Zr": 0.01}, "lowest_empty_state_shares": {"Si": 0.0, "O": 0.39, "Hf": 0.61, "Rb": 0.0, "Zr": 0.0}, "threshold_shift_V": -0.486, "largest_force_left_eV_per_angstrom": 0.053, "dopants": {"Rb": {"effective_coordination_number": 5.89, "oxygen_bond_angstrom": 2.9, "share_of_its_oxygens_on_Si": 0.46, "share_of_its_oxygens_on_Hf": 0.5}, "Zr": {"effective_coordination_number": 5.37, "oxygen_bond_angstrom": 2.087, "share_of_its_oxygens_on_Si": 0.42, "share_of_its_oxygens_on_Hf": 0.47}}, "Si_O_Si_bridges": 44, "oxygens_on_one_Si": 8, "O_O_bonds": 0}, "structure_from_the_learned_potentials": {"cell_angstrom": [10.5, 10.5, 29.0], "elements": "Si O Si O Si O Si Si O O O Si O Si O O O Si O O O O Si O Si O O O O Si O O O O O O Si Si Si Si Si O O O O O Si O O O O O O O O O Si O O O Si Si O O O Si O Si O O Si Si O O Hf Hf O O Hf O Hf O O O O Hf Hf O Hf O Hf O O Hf O O O O O Hf O Hf O O O O Hf O O O O Hf O O Hf O O Hf Hf O O Hf O Hf Hf O Hf O O O Hf O O O Hf O O O O O O Hf Hf O Rb Zr O O O Zr Zr O Rb Rb Rb O Zr O O O O O", "tags": "010100001111110111111101100110010010111010000111100000100001010011010010121221122121122112221112211121211111221211112211122212121221221222121222111111111111111111", "positions_angstrom": [[3.743, 9.258, 7.184], [4.534, 4.176, 10.568], [0.996, 9.025, 6.343], [3.856, 1.63, 10.871], [5.669, 6.847, 7.35], [3.729, 0.395, 7.398], [1.188, 6.043, 6.024], [9.689, 3.949, 5.792], [6.976, 0.272, 12.193], [2.048, 7.027, 12.881], [8.831, 4.352, 12.12], [8.7, 1.261, 9.286], [1.353, 7.796, 10.231], [1.372, 3.962, 10.624], [6.398, 7.084, 8.776], [8.131, 6.506, 13.418], [5.813, 5.888, 12.231], [6.966, 7.016, 12.364], [0.077, 4.428, 9.802], [8.95, 0.124, 10.419], [7.221, 4.814, 10.014], [1.18, 3.266, 12.073], [3.985, 4.706, 6.145], [9.426, 1.376, 12.811], [5.738, 9.858, 12.741], [5.349, 4.508, 5.219], [6.988, 3.467, 7.053], [8.537, 2.593, 10.214], [4.353, 9.867, 11.868], [10.188, 5.199, 8.458], [9.614, 4.097, 7.419], [2.104, 0.565, 12.708], [8.946, 6.193, 8.742], [3.477, 3.138, 6.383], [2.035, 5.379, 11.136], [4.702, 2.614, 8.465], [5.192, 4.406, 12.034], [9.436, 5.672, 12.837], [3.904, 2.883, 9.851], [4.295, 1.884, 7.08], [7.785, 3.719, 11.069], [2.595, 9.152, 6.035], [4.532, 5.652, 7.395], [8.241, 4.316, 5.087], [0.747, 9.041, 7.954], [2.331, 3.22, 9.561], [1.286, 6.827, 11.487], [7.679, 7.231, 10.932], [10.206, 6.564, 11.718], [8.18, 1.117, 6.048], [0.695, 7.567, 5.676], [9.844, 1.242, 8.058], [0.072, 10.287, 5.855], [0.232, 5.026, 5.206], [2.114, 10.248, 10.217], [2.716, 5.594, 5.62], [6.854, 4.629, 5.901], [5.634, 1.477, 6.268], [7.288, 1.22, 8.459], [6.479, 3.348, 12.022], [9.772, 1.103, 6.406], [8.658, 0.07, 12.079], [5.046, 8.304, 6.848], [3.22, 8.6, 8.577], [9.1, 9.289, 12.863], [7.579, 6.334, 9.592], [6.85, 6.189, 6.411], [1.793, 8.976, 9.243], [0.929, 5.877, 7.634], [10.278, 2.436, 5.608], [3.086, 0.307, 11.423], [7.044, 1.832, 6.963], [4.579, 4.909, 16.602], [3.035, 3.112, 21.901], [3.39, 6.961, 16.472], [1.786, 6.604, 23.487], [5.889, 4.858, 23.911], [9.474, 2.514, 18.004], [2.839, 10.185, 19.736], [0.639, 4.854, 23.913], [1.786, 3.106, 23.487], [4.187, 1.334, 20.243], [8.284, 3.105, 21.901], [3.76, 1.529, 15.981], [1.652, 1.386, 19.626], [9.698, 8.354, 22.383], [7.036, 3.106, 23.488], [4.131, 3.016, 18.283], [2.655, 3.105, 19.738], [0.642, 8.354, 23.907], [4.448, 8.358, 22.383], [5.563, 10.108, 22.097], [4.234, 4.826, 20.23], [5.288, 4.804, 18.474], [1.666, 10.002, 17.965], [0.641, 1.356, 23.91], [8.283, 6.609, 21.9], [7.092, 1.145, 19.708], [6.193, 0.584, 16.913], [5.457, 8.208, 18.685], [3.082, 4.859, 23.859], [8.385, 6.74, 19.66], [0.312, 6.602, 22.097], [2.506, 5.558, 15.351], [9.6, 8.397, 20.258], [9.546, 1.361, 20.35], [8.488, 10.198, 19.796], [4.216, 8.363, 20.283], [0.314, 3.106, 22.097], [3.033, 10.105, 21.899], [0.391, 1.082, 15.556], [9.699, 4.854, 22.384], [1.705, 2.998, 17.555], [6.62, 6.3, 18.823], [0.499, 1.26, 17.56], [1.67, 4.854, 19.757], [8.333, 1.36, 23.859], [1.785, 10.104, 23.484], [0.403, 8.451, 18.486], [1.685, 8.37, 20.041], [3.07, 8.717, 15.65], [9.699, 1.357, 22.383], [5.891, 1.356, 23.912], [7.035, 6.607, 23.486], [5.532, 1.458, 18.535], [3.083, 8.356, 23.857], [2.659, 6.552, 19.839], [3.083, 1.358, 23.852], [1.765, 7.077, 17.739], [8.33, 4.857, 23.855], [4.448, 4.857, 22.384], [9.062, 4.853, 20.083], [8.334, 8.357, 23.859], [8.283, 10.108, 21.902], [8.443, 2.94, 19.622], [5.562, 3.107, 22.098], [3.034, 6.607, 21.9], [5.892, 8.359, 23.91], [9.623, 10.102, 18.116], [0.31, 10.105, 22.097], [9.423, 7.11, 18.031], [4.451, 1.356, 22.381], [7.037, 10.106, 23.488], [5.562, 6.608, 22.096], [10.321, 4.925, 16.713], [2.116, 4.937, 13.47], [6.239, 8.323, 12.918], [6.701, 3.365, 18.585], [0.011, 5.254, 13.939], [4.484, 10.137, 16.013], [3.126, 3.368, 16.214], [5.425, 10.32, 14.262], [0.69, 8.721, 14.407], [7.866, 8.815, 15.459], [7.006, 2.206, 14.61], [4.108, 6.623, 18.421], [0.754, 1.728, 13.608], [4.059, 4.212, 13.164], [7.184, 8.674, 19.486], [4.39, 10.078, 18.357], [1.832, 3.187, 14.609], [5.307, 8.132, 16.689]]}, "structure_after_r2SCAN": {"cell_angstrom": [10.5, 10.5, 29.0], "elements": "Si O Si O Si O Si Si O O O Si O Si O O O Si O O O O Si O Si O O O O Si O O O O O O Si Si Si Si Si O O O O O Si O O O O O O O O O Si O O O Si Si O O O Si O Si O O Si Si O O Hf Hf O O Hf O Hf O O O O Hf Hf O Hf O Hf O O Hf O O O O O Hf O Hf O O O O Hf O O O O Hf O O Hf O O Hf Hf O O Hf O Hf Hf O Hf O O O Hf O O O Hf O O O O O O Hf Hf O Rb Zr O O O Zr Zr O Rb Rb Rb O Zr O O O O O", "tags": "010100001111110111111101100110010010111010000111100000100001010011010010121221122121122112221112211121211111221211112211122212121221221222121222111111111111111111", "positions_angstrom": [[3.743, 9.258, 7.184], [4.537, 4.208, 10.565], [0.996, 9.025, 6.343], [3.878, 1.673, 10.858], [5.669, 6.847, 7.35], [3.729, 0.395, 7.398], [1.188, 6.043, 6.024], [9.689, 3.949, 5.792], [7.109, 0.196, 12.001], [2.027, 7.046, 12.83], [8.825, 4.313, 12.11], [8.711, 1.238, 9.268], [1.315, 7.837, 10.215], [1.395, 3.979, 10.558], [6.398, 7.084, 8.776], [8.154, 6.469, 13.406], [5.83, 5.861, 12.262], [6.986, 6.99, 12.366], [0.063, 4.405, 9.789], [9.071, 0.066, 10.323], [7.231, 4.792, 9.99], [1.241, 3.256, 11.988], [3.985, 4.706, 6.145], [9.553, 1.274, 12.718], [5.844, 9.862, 12.591], [5.349, 4.508, 5.219], [6.988, 3.467, 7.053], [8.542, 2.545, 10.225], [4.467, 9.86, 11.702], [10.188, 5.199, 8.458], [9.614, 4.097, 7.419], [2.234, 0.525, 12.678], [8.946, 6.193, 8.742], [3.477, 3.138, 6.383], [2.035, 5.407, 11.069], [4.702, 2.614, 8.465], [5.211, 4.382, 12.033], [9.446, 5.64, 12.802], [3.917, 2.916, 9.837], [4.295, 1.884, 7.08], [7.786, 3.692, 11.042], [2.595, 9.152, 6.035], [4.532, 5.652, 7.395], [8.241, 4.316, 5.087], [0.747, 9.041, 7.954], [2.359, 3.258, 9.494], [1.262, 6.844, 11.443], [7.678, 7.199, 10.928], [10.196, 6.514, 11.659], [8.18, 1.117, 6.048], [0.695, 7.567, 5.676], [9.844, 1.242, 8.058], [0.072, 10.287, 5.855], [0.232, 5.026, 5.206], [2.154, 10.276, 10.18], [2.716, 5.594, 5.62], [6.854, 4.629, 5.901], [5.634, 1.477, 6.268], [7.288, 1.22, 8.459], [6.479, 3.311, 11.984], [9.772, 1.103, 6.406], [8.782, -0.019, 11.97], [5.046, 8.304, 6.848], [3.22, 8.6, 8.577], [9.194, 9.188, 12.748], [7.577, 6.322, 9.581], [6.85, 6.189, 6.411], [1.796, 8.998, 9.232], [0.929, 5.877, 7.634], [10.278, 2.436, 5.608], [3.172, 0.302, 11.36], [7.044, 1.832, 6.963], [4.844, 5.006, 16.292], [3.298, 3.219, 21.618], [3.618, 7.033, 16.192], [2.05, 6.711, 23.204], [6.153, 4.965, 23.628], [9.692, 2.63, 17.74], [3.093, 10.285, 19.479], [0.903, 4.962, 23.631], [2.05, 3.213, 23.204], [4.451, 1.45, 19.96], [8.548, 3.212, 21.619], [3.924, 1.593, 15.754], [1.915, 1.476, 19.417], [9.962, 8.461, 22.1], [7.3, 3.213, 23.205], [4.385, 3.132, 17.983], [2.918, 3.205, 19.454], [0.905, 8.462, 23.625], [4.712, 8.465, 22.1], [5.827, 10.215, 21.815], [4.497, 4.929, 19.943], [5.541, 4.908, 18.164], [1.923, 10.111, 17.718], [0.905, 1.464, 23.627], [8.547, 6.716, 21.618], [7.34, 1.258, 19.437], [6.42, 0.668, 16.664], [5.7, 8.293, 18.408], [3.346, 4.967, 23.577], [8.622, 6.859, 19.373], [0.576, 6.71, 21.815], [2.641, 5.591, 15.2], [9.851, 8.504, 19.985], [9.798, 1.464, 20.061], [8.721, 10.306, 19.528], [4.476, 8.442, 20.008], [0.578, 3.214, 21.814], [3.296, 10.212, 21.617], [0.543, 1.094, 15.411], [9.962, 4.961, 22.101], [1.963, 3.067, 17.358], [6.862, 6.41, 18.534], [0.725, 1.36, 17.384], [1.931, 4.96, 19.489], [8.597, 1.467, 23.576], [2.049, 10.212, 23.202], [0.658, 8.562, 18.239], [1.937, 8.473, 19.792], [3.274, 8.777, 15.37], [9.963, 1.464, 22.101], [6.154, 1.463, 23.63], [7.298, 6.714, 23.203], [5.783, 1.571, 18.267], [3.347, 8.463, 23.575], [2.92, 6.653, 19.568], [3.346, 1.465, 23.57], [2.01, 7.198, 17.483], [8.594, 4.964, 23.573], [4.712, 4.965, 22.101], [9.294, 4.97, 19.786], [8.598, 8.464, 23.577], [8.546, 10.215, 21.619], [8.671, 3.048, 19.351], [5.826, 3.214, 21.816], [3.297, 6.714, 21.618], [6.155, 8.466, 23.627], [9.87, 10.204, 17.865], [0.574, 10.212, 21.815], [9.654, 7.25, 17.754], [4.714, 1.463, 22.099], [7.3, 10.214, 23.206], [5.826, 6.716, 21.813], [10.61, 5.016, 16.634], [2.131, 4.948, 13.367], [6.271, 8.317, 12.892], [6.947, 3.468, 18.3], [0.043, 5.218, 13.88], [4.65, 10.216, 15.797], [3.363, 3.45, 15.96], [5.56, 10.461, 14.056], [0.781, 8.783, 14.375], [8.047, 8.847, 15.347], [7.373, 2.224, 14.486], [4.346, 6.71, 18.129], [0.873, 1.725, 13.498], [4.085, 4.163, 13.162], [7.434, 8.781, 19.183], [4.635, 10.169, 18.104], [1.888, 3.227, 14.512], [5.517, 8.232, 16.422]]}, "run_times": ["melt and quench of 2 cells with the learned potential PET-MAD, 64 runs (162 atoms): 2,123 to 4,220 s each on 4 vCPUs (AMD EPYC, Intel Xeon).", "r²SCAN relaxation, 127 runs (162 atoms): 100 to 1,238 s each on 16 vCPUs (AMD EPYC, Intel Xeon).", "HSE06 single point, 4 runs (162 atoms): 411 to 592 s each on 16 vCPUs (AMD EPYC)."]}